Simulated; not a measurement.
{"material": "amorphous Ta₇₁Hf₂₉ oxide", "nominal_atomic_percent": {"Hf": 8.64, "O": 70.19, "Ta": 21.16}, "how_its_cells_were_made": "The learned potential PET-MAD-S 1.6 cooled 6 melts of about 104 atoms (starting temperature 4200 to 4500 K) at 92 to 99 K/ps, with its pressure corrected to DFT's, to 45% of their starting temperature, and then to 300 K in a few ps. VASP, in r²SCAN+rVV10 without spin, then relaxed each glass's atoms and volume at 0 K. Springs kept the hot anions from pairing. So fast a quench leaves more disorder than a real glass has, and the composition may really crystallise or unmix.", "cell": "Number 2 of 6. One cell's values scatter about the glass's.", "atoms_in_the_cell": {"Hf": 9, "O": 73, "Ta": 22}, "structure": {"method": "A learned potential's quench, last relaxed in r²SCAN+rVV10 by our DFT code.", "cubic_cell_side_angstrom": 10.972, "positions_angstrom": {"Hf": [[2.03, 2.89, 6.43], [10.34, 0.69, 6.26], [9.19, 3.03, 9.07], [2.45, 10.57, 5.83], [8.58, 6.93, 2.47], [10.09, 6.08, 8.03], [8.58, 3.17, 1.78], [9.61, 3.59, 5.03], [4.18, 4.22, 8.62]], "O": [[6.11, 10.08, 9.81], [0.46, 10.04, 5.63], [7.77, 9.45, 4.6], [4.13, 6.57, 4.09], [6.94, 7.35, 9.56], [1.78, 5.59, 2.28], [7.17, 9.82, 1.65], [9.69, 8.98, 2.75], [9.08, 2.69, 10.93], [0.91, 10.05, 1.83], [6.31, 0.14, 7.32], [4.52, 3.02, 2.84], [9.15, 6.93, 4.56], [8.08, 6.49, 7.14], [7.75, 1.46, 2.85], [9.87, 0.16, 4.17], [1.29, 1.89, 10.51], [7.9, 3.88, 3.93], [0.59, 7.89, 3.88], [7.37, 8.93, 7.24], [2.32, 3.31, 8.45], [9.48, 0.02, 1.37], [2.98, 10.94, 9.34], [2.76, 8.3, 10.34], [6.84, 7.11, 1.42], [5.78, 4.79, 10.02], [8.59, 9.72, 10.13], [7.56, 3.71, 7.84], [5.14, 8.43, 0.45], [3.61, 3.55, 10.71], [6.05, 2.3, 5.33], [6.84, 7.02, 3.85], [7.88, 1.36, 8.71], [2.12, 6.3, 5.67], [10.23, 2.9, 3.09], [3.21, 7.96, 2.04], [10.89, 5.02, 4.06], [1.46, 0.83, 7.22], [2.1, 3.54, 4.34], [9.48, 10.4, 7.55], [0.01, 4.27, 9.06], [4.37, 10.05, 5.84], [5.56, 7.61, 6.11], [0.55, 7.14, 8.93], [3.68, 10.56, 0.94], [5.77, 5.12, 2.54], [2.14, 9.05, 7.27], [8.66, 2.01, 6.11], [3.27, 6.31, 7.92], [0.37, 4.04, 0.82], [10.58, 7.48, 6.63], [4.18, 5.98, 1.01], [10.32, 4.88, 6.47], [8.75, 5.22, 9.38], [2.13, 5.63, 10.36], [8.93, 5.15, 1.87], [0.19, 2.48, 5.71], [0.51, 7.74, 0.84], [3.55, 4.24, 6.5], [5.56, 4.9, 5.15], [2.45, 9.4, 4.09], [3.25, 1.59, 5.61], [5.17, 2.62, 8.05], [4.27, 0.48, 3.4], [4.37, 8.71, 8.49], [1.58, 0.63, 3.95], [10.54, 1.64, 8.44], [2.01, 2.48, 2.07], [8.96, 7.96, 0.66], [6.62, 3.24, 1.18], [5.26, 8.89, 3.16], [5.47, 5.49, 7.57], [0.29, 10.14, 10.06]], "Ta": [[6.7, 2.1, 7.1], [2.12, 6.85, 0.92], [4.1, 6.0, 5.93], [2.27, 7.75, 8.54], [5.08, 4.24, 0.8], [3.73, 9.8, 2.72], [0.32, 6.61, 5.16], [0.37, 9.82, 3.65], [5.43, 9.28, 7.08], [8.32, 10.69, 2.93], [5.09, 7.03, 2.49], [7.05, 5.75, 8.62], [7.93, 10.43, 8.5], [10.35, 9.44, 0.68], [6.02, 3.66, 3.94], [0.89, 3.92, 2.69], [7.09, 8.64, 0.14], [1.42, 3.84, 10.24], [1.14, 0.62, 9.22], [7.64, 7.75, 5.4], [4.22, 9.74, 10.3], [2.99, 1.92, 3.58]]}}, "density": {"method": "The volume that VASP's r²SCAN+rVV10 gave after the learned potential's quench.", "known_error": "It was 4% from the measured density (root mean square) in 45 oxide glasses and dense films.", "g_per_cm3": 8.49}, "thermal_conductivity": {"method": "Calculated by the harmonic theory of Allen and Feldman, in r²SCAN+rVV10 without spin, by our plane-wave PAW DFT code. That relaxed the cell's atoms again at its volume, to 0.003 eV/Å, and found its force constants by perturbation theory, at 500 eV and Γ. They were interpolated to 4×4×4 wavevectors, with the long-ranged forces of the Born charges. A mode's diffusivity sums its couplings to the others by the heat flux, and we gave that sum's delta function a Gaussian's standard deviation of 1.1 meV, which is four spacings of the lower half of the modes. The modes have Bose–Einstein statistics, and the structure is frozen at every temperature. Anharmonicity, the long free paths of sound waves, any electrons' heat and a film's interfaces are left out.", "known_error": "It usually reads low, and it failed its check on films. For about 55 bulk oxide glasses at room temperature, it gave a median 0.8 of the measured value, and 0.65 to 1.1 for eight in ten. About a quarter of those were measured as diffusivities, which we multiplied by our own heat capacities. For 19 oxide and nitride films the median was 0.8 too, but that range was 0.5 to 1.6, and it predicted the changes between one laboratory's films no better than assuming none. In–Zn and In–Ga–Zn oxides read 0.45 to 0.75, and no oxide of Hf or Zr could be checked. Other temperatures are nearly unchecked, and the cold values can be much lower still, as Si₃N₄'s was at 100 K.", "at_300_k_w_per_m_k": 0.752, "along_x_y_and_z_at_300_k_w_per_m_k": [0.793, 0.711, 0.752], "by_temperature_w_per_m_k": {"100 K": 0.364, "150 K": 0.504, "200 K": 0.611, "250 K": 0.692, "300 K": 0.752, "400 K": 0.831, "500 K": 0.877, "600 K": 0.905}}, "dielectric_response": {"method": "Perturbation theory in r²SCAN+rVV10 by our DFT code, on a shifted 2×2×2 mesh, with the ions' part from the harmonic modes at Γ. One soft mode can dominate that part in a cell.", "known_error": "These weren't themselves checked against measurements. In 356 oxide cells both constants were a median 2% above those of a method in VASP, whose static constant erred by about 25% against measured oxides. That one was 1.6 to 1.8 times too high for five of nine films with much La or Zr, and only 0.4 to 0.6 of the four highest measured constants, those of Nb₂O₅, SrTa₂O₆, LaLuO₃ and a bismuth borate.", "electronic_dielectric_constant": 4.58, "static_dielectric_constant": 21.4, "mean_born_charges_e": {"Hf": 5.17, "O": -2.51, "Ta": 6.23}}, "run_times": ["r²SCAN+rVV10 relaxation, perturbation theory with a field and Allen–Feldman sums in our DFT code (104 atoms): 718 s on 16 vCPUs (AMD EPYC)."]}